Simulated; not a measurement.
{"formula": "Al2W3O12", "space_group": "Pbcn", "property": "band gap under pressure", "method": {"name": "r²SCAN, from cells of slightly less and more volume with the shape and atoms relaxed, at 0 K", "program": "dft", "known_error": "In our tests of r²SCAN on nine mostly stiff crystals without moments, the gap's dE/d ln V was on average 1.0 eV from the measured one and its dE/dP 7 meV per GPa, though a soft crystal's error per GPa can be many times that."}, "notes": ["The slopes leave out spin–orbit coupling, which can change them.", "The remaining notes are on the crystal's structure and ground state.", "In a wide-gap oxide of Ti, V, Nb, Ta, Mo or W, the gap in r²SCAN is typically 0 to 15% below the measured edge of absorption, by our tests."], "caution": "Some of these results are doubtful; see the notes after them.", "values": {"gap_slope_with_pressure_meV_per_GPa": 30.5, "gap_slope_with_log_volume_eV": -1.61, "least_direct_gap_slope_with_log_volume_eV": null, "hydrostatic_bulk_modulus_GPa": 52.9}, "structure": {"cell": {"a": 12.607, "b": 9.075, "c": 9.159}, "sites": [["Al", "8d", 0.1195, 0.2503, 0.0346], ["W", "4c", 0, 0.524, 0.25], ["W", "8d", 0.1448, 0.103, 0.3805], ["O", "8d", 0.0209, 0.1815, 0.4263], ["O", "8d", 0.0642, 0.3651, 0.8817], ["O", "8d", 0.0961, 0.4099, 0.165], ["O", "8d", 0.1394, 0.0902, 0.9076], ["O", "8d", 0.1703, 0.1369, 0.193], ["O", "8d", 0.2444, 0.1818, 0.4922]], "relaxed_in": "r²SCAN", "starting_structure": "a calculated one from the Materials Project"}, "ground_state": {"method": "r²SCAN", "program": "dft", "energy_above_hull_meV_per_atom": 12, "band_gap_eV": 5.02, "band_gap_with_spin_orbit_eV": 4.98, "magnetic_order": "none"}, "notes_on_the_results": {"notes": ["With 2% less and more volume (steps of 0.02 in ln V), and the shape and atoms relaxed, the pressure changes by +0.99 and −1.12 GPa, which is a bulk modulus of 52.9 GPa. Each 1% of volume changes a by 0.53%, b by 0.22% and c by 0.25%.", "The r²SCAN gap changes by +29 meV when squeezed and by −36 meV when stretched, so dE/d ln V is −1.61 eV and dE/dP is 30.5 meV per GPa.", "The least direct gap changes by +22 meV when squeezed and by −44 meV when stretched. Those make no single slope. The squeezed side alone gives a dE/d ln V of −1.11 eV and the stretched side −2.19, and neither counts as a result."]}, "run_times": {"this_property": ["r²SCAN relaxation in a fixed cell, 6 runs (68 atoms, 36 k-points): from 35 s (1 step) to 90 s (6 steps) on 16 vCPUs (AMD EPYC), summing to 6.5 min.", "r²SCAN single point with band energies, 3 runs (68 atoms, bands at 22 k-points): from 27 s (8 k-points) to 34 s (12 k-points) on 16 vCPUs (AMD EPYC), summing to 90 s.", "Together these used 2.1 vCPU-hours."]}}